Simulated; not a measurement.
{"material": "amorphous SiO₂/largely crystalline HfO₂ with an oxide layer of 75% Ra and 25% Y", "family": "dipole layers between amorphous silica and largely crystalline hafnia", "design": {"dopant": "Ra", "codopant": "Y", "share": 25}, "added_cations_1e14_per_cm2": {"Ra": 5.44, "Y": 1.81}, "method": "Learned potentials made this structure. NEP89 quenched the two films, and PET-MAD relaxed them, and then, with every mass set to 25 u, melted the middle of the stack at 5000 K, held it at 3200 K for 4.5 ps, cooled it to 1400 K in 9 ps and then to 100 K, and relaxed it. r²SCAN at 500 eV (PAW, Γ point, dipole correction) then relaxed it for up to 12 steps, towards 0.12 eV/Å. Atoms tagged 0 stayed where the potentials put them, and those tagged 2 moved as one body. The undoped stacks' and crystalline oxides' values were calculated beforehand in the DFT code, with the same PAW files. A threshold shift is the vacuum step of a blank, which is the same stack with a layer of HfO₂, less this stack's.", "check_against_measurements": "This method missed its check: for six elements, differences between mean shifts were 0.32 V off, where 0.25 was allowed and predicting no change gives 0.44. That supports a large change's direction, and not its size. The other quantities are unchecked. No measured shift was compared for Ra. Measured with Y alone, in other stacks: −0.14 V for 0.1 nm of its oxide, and −0.22 V for 0.7 nm (Zheng et al., IEEE Transactions on Electron Devices, 2022).", "limits": "There is no silicon channel, gate metal or fixed charge, and the layer was put at the interface by hand. The potentials have no explicit long-range electrostatics. PET-MAD's energies favour large dipoles more than r²SCAN's do, so it probably exaggerates differences between layers. The slab's free faces can set its gap. The melt's height is fixed by an assumed volume for each oxide, which the added thickness mostly repeats.", "note": "This is one small glass. Its step scatters from glass to glass by 0.6 to 1.2 V, depending on the layer, so only the mean of many is a prediction. A state's shares are as the DFT code divides it among the atoms, and another division would give other shares.", "zero_of_the_shifts": "The blank only adds HfO₂ to HfO₂, which should shift nothing, yet its vacuum step lies 0.26 ± 0.05 V from that of the stack with no layer, for an unknown cause. So the zero of these shifts is unsure by about that much, and those from the blank were mostly more negative than the measured ones.", "threshold_shift_of_all_cells_V": {"mean": -0.952, "standard_error": 0.089, "cells": 128, "mean_from_the_stack_with_no_layer": -0.687}, "r2SCAN": {"vacuum_step_hafnia_less_silica_eV": -0.681, "slab_gap_eV": 3.809, "highest_filled_state_shares": {"Si": 0.0, "O": 0.91, "Hf": 0.04, "Ra": 0.05, "Y": 0.0}, "lowest_empty_state_shares": {"Si": 0.11, "O": 0.67, "Hf": 0.04, "Ra": 0.15, "Y": 0.03}, "threshold_shift_V": -1.721, "largest_force_left_eV_per_angstrom": 0.771, "dopants": {"Ra": {"effective_coordination_number": 5.26, "oxygen_bond_angstrom": 2.757, "share_of_its_oxygens_on_Si": 0.45, "share_of_its_oxygens_on_Hf": 0.55}, "Y": {"effective_coordination_number": 4.57, "oxygen_bond_angstrom": 2.199, "share_of_its_oxygens_on_Si": 0.5, "share_of_its_oxygens_on_Hf": 0.38}}, "Si_O_Si_bridges": 43, "oxygens_on_one_Si": 10, "O_O_bonds": 0}, "structure_from_the_learned_potentials": {"cell_angstrom": [10.5, 10.5, 30.0], "elements": "Si O O O O O Si Si Si O O Si O O O O Si O Si O O Si Si O O O Si O O Si O O Si Si O Si O Si O O Si Si Si O O O O O Si O O O O O O O O O Si O O O Si O Si O Si O O O Si O Hf Hf Hf O O O O O O O O O O O O Hf Hf Hf O O Hf Hf Hf O Hf Hf O Hf Hf O O O O O Hf O O O Hf Hf O Hf O O O Hf O Hf O O O O O O O O Hf O O O O O O Hf Hf Hf O Hf O O O O Ra O Y Ra O O O Ra Y O O O Ra O Ra O Ra", "tags": "11100010111010010101100000010100011110001100100101010010101101101001010122221122211221111112112221212121112211112111221221111222221221212221112211111111111111111", "positions_angstrom": [[9.698, 5.637, 11.464], [9.159, 5.207, 9.962], [4.057, 10.157, 9.737], [1.648, 9.165, 5.735], [3.771, 7.743, 5.357], [7.476, 1.032, 5.998], [2.673, 1.998, 12.509], [8.667, 5.42, 8.411], [8.092, 2.233, 17.248], [3.528, 2.116, 11.088], [4.811, 4.36, 10.923], [5.131, 8.196, 6.144], [1.248, 1.198, 12.333], [7.151, 5.95, 8.292], [3.136, 3.356, 7.301], [5.848, 6.598, 11.588], [9.757, 3.975, 6.389], [8.945, 4.721, 12.529], [4.71, 3.02, 7.273], [3.569, 1.205, 13.577], [2.52, 3.962, 9.542], [0.182, 9.459, 6.351], [2.316, 7.725, 6.054], [6.136, 0.165, 8.02], [9.752, 8.157, 6.014], [8.655, 4.036, 7.578], [6.038, 0.501, 6.461], [1.966, 9.406, 11.327], [9.465, 2.635, 5.584], [1.907, 5.12, 12.936], [4.958, 1.707, 6.335], [1.26, 6.576, 5.634], [10.224, 6.617, 6.199], [3.427, 9.055, 10.738], [4.602, 8.842, 11.93], [3.969, 3.289, 10.03], [9.958, 9.643, 12.463], [5.891, 5.716, 7.303], [1.317, 1.88, 8.602], [0.708, 3.971, 7.106], [5.723, 10.299, 9.559], [4.855, 5.422, 12.195], [0.189, 0.71, 8.761], [9.818, 6.382, 7.77], [7.251, 8.816, 12.347], [0.458, 9.828, 7.927], [9.933, 0.17, 5.635], [6.2, 0.676, 10.833], [9.016, 1.282, 6.352], [2.279, 3.51, 12.947], [6.062, 6.858, 6.128], [10.412, 0.355, 10.288], [9.345, 1.273, 7.972], [4.539, 5.926, 8.194], [3.458, 7.603, 10.018], [2.402, 7.455, 7.664], [8.865, 8.003, 14.219], [9.585, 5.311, 5.461], [0.662, 10.365, 11.634], [3.337, 5.899, 12.572], [4.741, 8.423, 7.715], [6.277, 8.738, 9.901], [8.877, 8.409, 12.691], [5.104, 2.772, 8.817], [6.073, 8.165, 11.389], [5.697, 9.625, 5.638], [1.774, 3.389, 8.171], [0.816, 5.494, 11.752], [5.662, 4.224, 6.703], [5.615, 4.754, 13.427], [3.788, 7.325, 8.471], [9.287, 7.224, 11.658], [4.512, 4.605, 24.203], [8.013, 9.857, 24.221], [6.262, 1.94, 23.106], [8.012, 0.825, 22.829], [6.088, 6.533, 17.018], [6.191, 10.022, 20.77], [6.264, 8.563, 24.59], [4.514, 3.352, 22.618], [8.016, 8.607, 22.636], [6.683, 1.335, 17.199], [2.93, 1.346, 17.036], [6.26, 5.752, 24.636], [6.259, 0.506, 24.642], [4.571, 2.329, 18.96], [5.974, 4.781, 20.153], [2.637, 6.207, 19.207], [4.512, 8.809, 20.507], [6.418, 6.488, 19.006], [6.296, 7.489, 20.918], [4.512, 0.824, 22.821], [9.792, 6.376, 19.081], [0.94, 3.673, 20.527], [4.512, 9.859, 24.218], [1.012, 0.826, 22.822], [1.012, 4.606, 24.208], [7.985, 3.835, 20.482], [4.515, 8.604, 22.634], [6.218, 0.962, 19.336], [8.011, 4.604, 24.206], [9.844, 10.043, 20.788], [2.762, 0.509, 24.639], [6.301, 2.281, 20.954], [8.039, 10.475, 19.11], [4.424, 7.388, 19.008], [2.764, 7.195, 23.115], [9.759, 3.313, 24.581], [1.009, 10.32, 18.882], [1.165, 7.589, 18.972], [4.475, 3.486, 20.577], [1.077, 8.902, 20.508], [9.765, 8.565, 24.592], [8.046, 8.98, 20.594], [9.735, 2.274, 20.916], [7.972, 7.824, 18.935], [8.013, 6.08, 22.823], [9.762, 1.943, 23.11], [8.067, 5.238, 18.931], [9.764, 7.196, 23.116], [2.764, 5.753, 24.636], [2.852, 9.991, 20.57], [1.036, 2.349, 18.994], [1.41, 5.465, 14.414], [2.842, 4.71, 20.533], [2.764, 3.313, 24.574], [1.008, 3.353, 22.624], [9.764, 0.508, 24.643], [2.762, 1.942, 23.104], [8.012, 3.353, 22.621], [9.733, 4.794, 20.759], [9.762, 5.753, 24.636], [1.014, 6.078, 22.822], [2.771, 7.47, 21.001], [1.013, 8.603, 22.634], [9.885, 0.984, 19.321], [1.012, 9.86, 24.217], [6.263, 7.195, 23.114], [6.261, 3.311, 24.575], [2.784, 0.983, 19.07], [8.007, 2.549, 18.9], [2.764, 2.175, 20.917], [4.514, 6.078, 22.817], [2.762, 8.565, 24.588], [1.462, 3.527, 16.623], [6.18, 1.694, 14.327], [4.844, 0.932, 16.044], [9.313, 5.587, 15.051], [3.25, 5.381, 17.472], [5.152, 9.606, 15.084], [9.777, 6.852, 17.158], [7.217, 2.941, 12.08], [5.475, 0.133, 13.133], [8.058, 3.508, 16.308], [9.426, 1.307, 17.204], [9.762, 7.53, 20.875], [8.495, 9.09, 16.586], [4.635, 10.25, 18.695], [3.8, 7.787, 16.303], [0.879, 5.024, 18.893], [5.529, 4.3, 16.016]]}, "structure_after_r2SCAN": {"cell_angstrom": [10.5, 10.5, 30.0], "elements": "Si O O O O O Si Si Si O O Si O O O O Si O Si O O Si Si O O O Si O O Si O O Si Si O Si O Si O O Si Si Si O O O O O Si O O O O O O O O O Si O O O Si O Si O Si O O O Si O Hf Hf Hf O O O O O O O O O O O O Hf Hf Hf O O Hf Hf Hf O Hf Hf O Hf Hf O O O O O Hf O O O Hf Hf O Hf O O O Hf O Hf O O O O O O O O Hf O O O O O O Hf Hf Hf O Hf O O O O Ra O Y Ra O O O Ra Y O O O Ra O Ra O Ra", "tags": "11100010111010010101100000010100011110001100100101010010101101101001010122221122211221111112112221212121112211112111221221111222221221212221112211111111111111111", "positions_angstrom": [[9.772, 5.755, 11.433], [9.159, 5.245, 9.957], [4.08, 10.162, 9.718], [1.648, 9.165, 5.735], [3.771, 7.743, 5.357], [7.476, 1.032, 5.998], [2.624, 2.088, 12.349], [8.667, 5.42, 8.411], [9.31, 2.228, 16.898], [3.475, 2.069, 10.928], [4.942, 4.264, 10.896], [5.131, 8.196, 6.144], [1.196, 1.273, 12.259], [7.151, 5.95, 8.292], [3.136, 3.356, 7.301], [5.941, 6.615, 11.478], [9.757, 3.975, 6.389], [9.109, 4.846, 12.545], [4.71, 3.02, 7.273], [3.516, 1.392, 13.448], [2.546, 3.999, 9.511], [0.182, 9.459, 6.351], [2.316, 7.725, 6.054], [6.136, 0.165, 8.02], [9.752, 8.157, 6.014], [8.655, 4.036, 7.578], [6.038, 0.501, 6.461], [2.022, 9.457, 11.345], [9.465, 2.635, 5.584], [2.016, 5.256, 12.71], [4.958, 1.707, 6.335], [1.26, 6.576, 5.634], [10.224, 6.617, 6.199], [3.468, 9.068, 10.737], [4.665, 8.844, 11.891], [3.994, 3.29, 9.998], [10.018, 9.703, 12.485], [5.891, 5.716, 7.303], [1.317, 1.88, 8.602], [0.708, 3.971, 7.106], [5.742, 10.332, 9.564], [4.978, 5.408, 12.082], [0.189, 0.71, 8.761], [9.818, 6.382, 7.77], [7.319, 8.837, 12.277], [0.458, 9.828, 7.927], [9.933, 0.17, 5.635], [6.23, 0.753, 10.783], [9.016, 1.282, 6.352], [2.245, 3.628, 12.63], [6.062, 6.858, 6.128], [10.419, 0.318, 10.264], [9.345, 1.273, 7.972], [4.539, 5.926, 8.194], [3.443, 7.626, 10.0], [2.402, 7.455, 7.664], [8.923, 8.146, 14.214], [9.585, 5.311, 5.461], [0.691, 10.388, 11.619], [3.468, 5.95, 12.302], [4.741, 8.423, 7.715], [6.311, 8.783, 9.856], [8.911, 8.474, 12.679], [5.104, 2.772, 8.817], [6.148, 8.2, 11.347], [5.697, 9.625, 5.638], [1.774, 3.389, 8.171], [0.908, 5.68, 11.561], [5.662, 4.224, 6.703], [5.668, 4.862, 13.414], [3.788, 7.325, 8.471], [9.344, 7.333, 11.598], [5.848, 4.873, 23.854], [9.348, 10.126, 23.872], [7.597, 2.209, 22.757], [9.348, 1.094, 22.48], [7.359, 6.251, 16.711], [7.514, 10.221, 20.45], [7.599, 8.831, 24.241], [5.848, 3.62, 22.269], [9.351, 8.875, 22.286], [8.006, 1.197, 16.893], [4.242, 1.64, 16.824], [7.595, 6.021, 24.286], [7.594, 0.775, 24.293], [5.96, 2.547, 18.642], [7.337, 4.986, 19.817], [3.959, 6.454, 18.711], [5.834, 8.977, 20.123], [7.742, 6.627, 18.577], [7.632, 7.713, 20.586], [5.848, 1.093, 22.472], [11.126, 6.576, 18.747], [2.292, 3.948, 20.165], [5.847, 10.128, 23.869], [2.347, 1.094, 22.472], [2.347, 4.875, 23.859], [9.336, 4.027, 20.116], [5.85, 8.873, 22.285], [7.572, 1.144, 19.052], [9.346, 4.873, 23.857], [11.193, 10.258, 20.484], [4.097, 0.777, 24.29], [7.65, 2.503, 20.64], [9.407, 10.658, 18.824], [5.784, 7.538, 18.643], [4.099, 7.463, 22.766], [11.094, 3.581, 24.232], [2.33, 10.544, 18.563], [2.471, 7.83, 18.631], [5.834, 3.736, 20.235], [2.426, 9.123, 20.162], [11.1, 8.834, 24.242], [9.361, 9.138, 20.222], [11.009, 2.519, 20.56], [9.248, 8.02, 18.529], [9.348, 6.349, 22.474], [11.097, 2.212, 22.761], [9.445, 5.392, 18.579], [11.099, 7.464, 22.767], [4.099, 6.022, 24.287], [4.185, 10.228, 20.247], [2.346, 2.568, 18.704], [1.703, 5.596, 14.218], [4.233, 4.959, 20.059], [4.099, 3.582, 24.224], [2.343, 3.621, 22.275], [11.098, 0.777, 24.294], [4.098, 2.21, 22.755], [9.347, 3.622, 22.272], [11.062, 5.007, 20.46], [11.097, 6.022, 24.287], [2.349, 6.346, 22.473], [4.103, 7.714, 20.646], [2.348, 8.872, 22.285], [11.217, 1.187, 19.033], [2.347, 10.128, 23.868], [7.598, 7.464, 22.765], [7.596, 3.579, 24.226], [4.06, 1.255, 18.797], [9.188, 2.715, 18.506], [4.11, 2.446, 20.593], [5.849, 6.346, 22.468], [4.098, 8.834, 24.239], [2.36, 3.642, 16.193], [6.488, 1.634, 14.243], [5.944, 0.505, 16.158], [9.644, 5.756, 15.12], [4.359, 5.566, 17.013], [5.364, 9.586, 14.723], [11.121, 6.978, 16.856], [7.498, 2.97, 12.118], [5.326, 0.358, 13.007], [9.078, 3.328, 15.796], [10.786, 1.535, 16.915], [11.065, 7.759, 20.537], [10.31, 9.324, 16.295], [5.946, 10.446, 18.403], [5.051, 7.133, 15.058], [2.181, 5.24, 18.57], [6.336, 3.826, 16.11]]}, "run_times": ["melt and quench of 2 cells with the learned potential PET-MAD, 64 runs (161 atoms): 4,298 to 8,013 s each on 4 vCPUs (AMD EPYC).", "r²SCAN relaxation, 128 runs (161 atoms): 317 to 2,439 s each on 16 vCPUs (AMD EPYC, Intel Xeon).", "HSE06 single point, 4 runs (161 atoms): 705 to 939 s each on 16 vCPUs (AMD EPYC, Intel Xeon)."]}